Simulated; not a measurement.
{"formula": "YThPd6", "space_group": "P4/mmm", "property": "electric field gradients and quadrupole couplings", "method": {"name": "r²SCAN", "program": "our DFT code", "known_error": "In our tests on 74 crystals, 83 quadrupole couplings of various elements lay typically 10% from the measured ones, and within 25% four times in five, though small ones can be far off."}, "notes": ["The gradients are for atoms at rest. Vzz is the tensor's principal value of largest size. A coupling is the size of eQVzz/h, for the isotope's tabulated quadrupole moment Q (Stone, IAEA, INDC(NDS)-0833, 2021). A site's number counts its element's sites in the structure's order.", "Spin–orbit coupling is left out, which can move the gradients at and beside Th. In our tests it moved some heavy elements' by next to nothing, and Bi's in Bi₂Se₃ by over half."], "caution": "Some of these results are doubtful; see the notes after them.", "structure": {"cell": {"a": 4.144, "c": 8.26}, "sites": [["Y", "1a", 0, 0, 0], ["Th", "1b", 0, 0, 0.5], ["Pd", "1c", 0.5, 0.5, 0], ["Pd", "1d", 0.5, 0.5, 0.5], ["Pd", "4i", 0, 0.5, 0.2488]], "relaxed_in": "r²SCAN", "starting_structure": "a calculated one from the Alexandria database"}, "values": {"sites": {"Y": {"Vzz_1e21_V_per_m2": -0.32, "asymmetry": 0.0}, "Th": {"Vzz_1e21_V_per_m2": null}, "Pd1": {"Vzz_1e21_V_per_m2": -9.91, "asymmetry": 0.0, "Vzz_axis": "along c", "isotope": "105Pd", "quadrupole_coupling_size_MHz": 158, "highest_NQR_line_MHz": 47.5}, "Pd2": {"Vzz_1e21_V_per_m2": -13.4, "asymmetry": 0.0, "Vzz_axis": "along c", "isotope": "105Pd", "quadrupole_coupling_size_MHz": 213, "highest_NQR_line_MHz": 64.0}, "Pd3": {"Vzz_1e21_V_per_m2": -11.7, "asymmetry": 0.01, "Vzz_axis": "at right angles to c", "isotope": "105Pd", "quadrupole_coupling_size_MHz": 187, "highest_NQR_line_MHz": 56.2}}}, "ground_state": {"method": "r²SCAN", "program": "our DFT code", "energy_above_hull_meV_per_atom": 0, "magnetic_order": "none"}, "notes_on_the_results": {"notes": ["In 10²¹ V/m², Vzz comes out as +1.19 (asymmetry 0.00) at Th. That isn't given as a value, since it changes much with the k-points.", "By Löwdin's projections, Pd1's d orbitals hold 9.38 electrons, and dxy + dx²−y² − (dxz + dyz)/2 − dz² is −0.02, with z along the axis of Vzz; Pd2's d orbitals hold 9.26 electrons, and dxy + dx²−y² − (dxz + dyz)/2 − dz² is −0.07, with z along the axis of Vzz; Pd3's d orbitals hold 9.31 electrons, and dxy + dx²−y² − (dxz + dyz)/2 − dz² is −0.05, with z along the axis of Vzz. These counts move charge from anions to cations, so they compare only between sites with like neighbours, and to about 0.03 electron. A positive imbalance makes Vzz more positive, but uneven p orbitals, which aren't counted, often outweigh it.", "The gradient at Pd1, Pd2 and Pd3 is what is left of large parts that cancel. In our repeats of gradients over 0.3 × 10²¹ V/m² that passed our other checks, our DFT code's and VASP's sizes differed by over a quarter at 3 of 36 sites of Pd and 12 of 55 of Pt.", "At Y, a coarser mesh of k-points may change the gradient by up to a quarter, or by 0.04 × 10²¹ V/m² where it is small."]}, "run_times": {"this_property": ["Our DFT code, r²SCAN single point with electric field gradients (8 atoms, 2,744 k-points): 7 s on 16 vCPUs (AMD EPYC).", "Our DFT code, r²SCAN single point with electric field gradients (8 atoms, 1,280 k-points): 48 s on 4 vCPUs (Intel Xeon).", "Our DFT code, r²SCAN single point (8 atoms, 576 k-points): 46 s on 4 vCPUs (Intel Xeon).", "Together these used 8.1 vCPU-minutes."]}}